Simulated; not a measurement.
{"formula": "Cu2AuPS4", "space_group": "I-42m", "property": "electronic permittivity and Born charges", "method": {"name": "HSE06 perturbation theory, with the ions held, on the structure from r²SCAN", "program": "dft", "known_error": "In our tests of HSE06 on 19 crystals without moments, the electronic permittivity was typically 2% from the measured one, and at worst 35% too low."}, "notes": ["The structure's stability wasn't tested in HSE06.", "The values leave out spin–orbit coupling.", "The remaining notes are on the crystal's structure and ground state.", "r²SCAN puts Cu's and Ag's filled d levels too high, so such a compound's gap is typically 0.6 to 1.1 eV too narrow, and can close."], "caution": "Some of these results are doubtful; see the notes after them.", "structure": {"cell": {"a": 5.42, "c": 9.951}, "sites": [["Cu", "4d", 0, 0.5, 0.25], ["Au", "2a", 0, 0, 0], ["P", "2b", 0, 0, 0.5], ["S", "8i", 0.2173, 0.2173, 0.3737]], "relaxed_in": "r²SCAN", "starting_structure": "a calculated one from the Alexandria database"}, "values": {"electronic_permittivity": null, "refractive_index": null, "principal_refractive_indices": null, "birefringence": null, "reflectance_below_the_gap": null, "electronic_polarisability_Å3_per_formula_unit": null, "electronic_permittivity_tensor": null, "born_charges_e": null}, "ground_state": {"method": "r²SCAN", "program": "dft", "energy_above_hull_meV_per_atom": 59, "magnetic_order": "none"}, "notes_on_the_results": {"notes": ["The numbers that follow are only as calculated, and are too unsure to count as results. The response to a field didn't converge with the k-points of our usual mesh, and no finer one was run.", "Electronic permittivity ε∞, with the ions held: 7.86 in the plane of a and b and 7.19 along c, with a mean of 7.63. Well below the gap and above the vibrations, the mean gives a refractive index of 2.763, and the birefringence is 0.122, with the lower index for a field along c.", "Born charges in e, as means over directions: Cu +0.85, Au +1.15 (principal values +0.60, +1.43 and +1.43), P +3.04, S −1.47 (principal values −2.49, −1.01 and −0.91).", "Where the gap without exact exchange is narrow or closed, as it is here, HSE06's electronic permittivity can be far off."]}, "run_times": {"this_property": ["HSE06 single point (8 atoms, 75 k-points): 59 s on 16 vCPUs (AMD EPYC).", "HSE06 DFPT permittivity and Born charges with their ground state (8 atoms, 75 k-points): 5.3 min on 16 vCPUs (AMD EPYC).", "Together these used 1.7 vCPU-hours."]}}